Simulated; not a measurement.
{"reaction": "Sn(MeCp)2 → Sn(MeCp) + MeCp", "what": "Loss of MeCp from bis(methylcyclopentadienyl)tin as a radical, in the gas", "ligands": {"MeCp": "methylcyclopentadienyl"}, "about": "Each species is calculated as one uncharged molecule in vacuum, in its lowest form found, whatever its form in a real solid, liquid or vapour. Molecules are chosen to fill series, and some have never been made.", "series": ["Loss of MeCp from M(MeCp)2 as a radical, in the gas", "Loss of X from SnX2 as a radical, in the gas"], "method": {"program": "The DFT code, in Gaussian basis sets, with all electrons and scalar relativity (X2C).", "structures": "Shapes, conformers and spins were searched with the learned potential OrbMol-v2. The lowest few of each spin were then relaxed in PBE0-D3(BJ), which also gave the harmonic vibrations. That used x2c-TZVPPall on C and H, and the energies' basis on other atoms.", "energies": "Single points on those structures, each with a search for lower electronic states, in x2c-TZVPPall (quadruple zeta from K on) with added diffuse functions, and with no counterpoise correction. Open shells are unrestricted, and so is a singlet where that lowers it. Each species has the spin that is lowest in ωB97M-V, which is the main method. ωB97M(2) is a double hybrid.", "CCSD(T)": "On restricted Hartree–Fock orbitals, in x2c-TZVPPall, plus MP2's change on going to x2c-QZVPPall with added diffuse functions. Hf to Hg instead have cc-pwCVTZ-PP and cc-pwCVQZ-PP, with core potentials. The valence is correlated, with any shells just under it, and the rest is frozen. It isn't extrapolated to a complete basis.", "thermal_terms": "An ideal gas at 1 bar, of rigid rotors with PBE0-D3(BJ)'s unscaled harmonic vibrations. The entropy of modes under about 100 cm⁻¹ is damped by Grimme's formula. Only one conformer counts, so entropies and free energies of floppy molecules are rough. All the methods share these terms, and the spin–orbit shift.", "charges_and_bond_orders": "Intrinsic charges and spin populations come from the DFT code's own form of intrinsic atomic orbitals, and bond orders are Wiberg–Mayer indices in similar orbitals.", "spin_orbit_coupling": "Its shift is that of self-consistent two-component PBE0, in a triple-zeta basis with spin–orbit core potentials on heavy atoms. A light degenerate radical has its first-order lowering instead, and a free F, Cl or Br atom has its hydride's shift plus that lowering (an atom's from the DFT code's built-in PBE atom)."}, "check_against_measurements": "This reaction counts as unchecked, as the check had too few cases like it. On 36 measured main-group bond enthalpies (nearly all to H, halogens or alkyls, and none of them to Ga or In), ωB97M-V is off by a mean of 10 kJ/mol (3.1%), and passes the marks that were set beforehand.", "check_of_the_search": "Of 139 random reactions that were searched again, with 2.5 times the effort and other random starts, 0 of 263 species and 2 of 32 saddles came out over 4 kJ/mol lower. The largest fall in a barrier was 41 kJ/mol (13%). The reaction enthalpies moved by a mean of 0.1 kJ/mol (0.04%). That leaves out 1 whose repeat hadn't ended.", "products_less_reactants": {"enthalpy_at_298_K_kJ_per_mol": {"ωB97M-V": 257.2, "PBE0-D3(BJ)": 254.4, "r²SCAN-D4": 243.0, "ωB97M(2)": 274.7, "CCSD(T)": 270.7}, "agreement": "The 5 values agree on its sign. They span 32 kJ/mol, or 12% of ωB97M-V's.", "its_parts_kJ_per_mol": {"ωB97M-V electronic energy": 271.5, "spin–orbit shift": -3.7, "PBE0-D3(BJ) zero-point energy": -11.0, "heating to 298 K": 0.4}, "PBE0-D3(BJ)_entropy_at_298_K_J_per_mol_K": 209, "ωB97M-V_Gibbs_energy_at_1_bar_kJ_per_mol": {"298 K": 195, "500 K": 152, "700 K": 109}, "D3(BJ)_dispersion's_part_of_PBE0's_value_kJ_per_mol": 18.2}, "the_broken_bond_in_PBE0-D3(BJ)": {"ligand": "MeCp", "binds": "by 4 of its 5 possible donor atoms", "distances_Å": {"Sn–C": [2.573, 2.587, 2.73, 2.741, 2.837]}, "sum_of_those_bonds'_orders": 0.97, "ligand's_intrinsic_charge_e": -0.37, "ligand's_Bader_charge_e": -0.5, "electronic_energy_to_part_the_unrelaxed_fragments_kJ_per_mol": 304, "their_relaxation_afterwards_kJ_per_mol": {"the rest": -15, "the ligand": -21}}, "ceilings_on_the_rate": {"method": "A rough ceiling, as no path was searched: the equilibrium constant, times the rate at which the two products would rejoin if every collision of hard spheres 5 Å across did so, and at most kT/h. A barrier to rejoining, a change of spin or the need to line up makes the real rate lower, perhaps by powers of ten. It's the forward rate alone, in the high-pressure limit, so a small molecule at a reactor's pressure can be far slower, and a surface far faster. The rates aren't checked against measurements, and an error of 10 kJ/mol changes one 8-fold at 300 °C. The methods share their entropies, whose error can be tenfold too, and isn't in the spread.", "200 °C": {"log10_of_the_rate_per_s": {"ωB97M-V": -7.7, "PBE0-D3(BJ)": -7.3, "r²SCAN-D4": -6.1, "ωB97M(2)": -9.6, "CCSD(T)": -9.1}, "spread_across_methods_in_powers_of_ten": 3.5, "in_ωB97M-V": {"set_by": "the products' parting", "ΔH_kJ_per_mol": 256, "log10_of_the_prefactor_of_exp(−ΔH/RT)_per_s": 20.6}}, "300 °C": {"log10_of_the_rate_per_s": {"ωB97M-V": -2.7, "PBE0-D3(BJ)": -2.5, "r²SCAN-D4": -1.4, "ωB97M(2)": -4.3, "CCSD(T)": -3.9}, "spread_across_methods_in_powers_of_ten": 2.9, "in_ωB97M-V": {"set_by": "the products' parting", "ΔH_kJ_per_mol": 255, "log10_of_the_prefactor_of_exp(−ΔH/RT)_per_s": 20.5}}, "400 °C": {"log10_of_the_rate_per_s": {"ωB97M-V": 0.7, "PBE0-D3(BJ)": 1.0, "r²SCAN-D4": 1.8, "ωB97M(2)": -0.6, "CCSD(T)": -0.3}, "spread_across_methods_in_powers_of_ten": 2.5, "in_ωB97M-V": {"set_by": "the products' parting", "ΔH_kJ_per_mol": 253, "log10_of_the_prefactor_of_exp(−ΔH/RT)_per_s": 20.4}}}, "species": [{"species": "Sn(MeCp)2", "name": "bis(methylcyclopentadienyl)tin", "formula": "C12H14Sn", "spin": "singlet", "spins_tried": ["singlet", "triplet"], "starts_relaxed": {"by the learned potential": 38, "by DFT, until clearly higher": 5}, "in_PBE0-D3(BJ)": {"bonds_to_the_centre": [{"ligand": "MeCp", "count": 2, "binds": "by 4 of its 5 possible donor atoms", "distances_Å": {"Sn–C": [2.573, 2.587, 2.73, 2.741, 2.837]}, "sum_of_those_bonds'_orders": 0.97, "ligand's_intrinsic_charge_e": -0.37}], "angles_degrees": {"MeCp–Sn–MeCp": [131]}, "centre's_charge_e": {"intrinsic": 0.74, "Bader": 1.01}, "dipole_moment_D": 0.25, "highest_filled_level_eV": -5.98, "orbital_gap_eV": 5.21, "zero_point_energy_kJ_per_mol": 580.7, "entropy_at_298_K_J_per_mol_K": 489, "strongest_harmonic_infrared_bands_[cm⁻¹,km/mol]": [[190, 96], [323, 96], [778, 255], [853, 90], [3042, 68]], "atoms_Å": "Sn 0.000 0.000 0.000; C -1.885 -1.302 1.173; C -2.506 -0.636 0.083; C -3.091 -1.276 -1.131; C -2.593 0.734 0.437; C -2.059 0.903 1.729; C -1.618 -0.346 2.186; H -1.716 -2.367 1.241; H -3.062 -0.606 -1.992; H -2.561 -2.191 -1.398; H -4.137 -1.545 -0.961; H -3.025 1.509 -0.182; H -1.971 1.840 2.259; H -1.151 -0.551 3.138; C 2.183 -1.472 -0.717; C 0.986 -2.095 -1.151; C 0.470 -3.424 -0.710; C 0.452 -1.283 -2.186; C 1.330 -0.189 -2.392; C 2.395 -0.313 -1.489; H 2.833 -1.849 0.060; H 0.924 -4.228 -1.295; H -0.611 -3.500 -0.841; H 0.696 -3.616 0.340; H -0.434 -1.507 -2.764; H 1.193 0.601 -3.115; H 3.216 0.380 -1.377"}}, {"species": "Sn(MeCp)", "name": "(methylcyclopentadienyl)tin", "formula": "C6H7Sn", "spin": "doublet", "⟨S²⟩_in_ωB97M-V": 0.754, "spins_tried": ["doublet", "quartet"], "starts_relaxed": {"by the learned potential": 50, "by DFT, until clearly higher": 6}, "in_PBE0-D3(BJ)": {"bonds_to_the_centre": [{"ligand": "MeCp", "count": 1, "binds": "by 3 of its 5 possible donor atoms", "distances_Å": {"Sn–C": [2.372, 2.562, 2.58, 2.985, 2.989]}, "sum_of_those_bonds'_orders": 1.32, "ligand's_intrinsic_charge_e": -0.26}], "centre's_charge_e": {"intrinsic": 0.26, "Bader": 0.44}, "centre's_intrinsic_spin_population": 0.93, "dipole_moment_D": 0.32, "highest_filled_level_eV": -3.93, "orbital_gap_eV": 2.16, "zero_point_energy_kJ_per_mol": 288.7, "entropy_at_298_K_J_per_mol_K": 377, "strongest_harmonic_infrared_bands_[cm⁻¹,km/mol]": [[243, 26], [792, 75], [831, 51], [1566, 16], [3039, 43]], "atoms_Å": "Sn 0.000 0.000 0.000; C 0.630 -2.482 -0.045; C 0.609 -2.581 1.380; C -0.346 -3.397 2.178; C 1.571 -1.713 1.872; C 2.217 -1.062 0.783; C 1.692 -1.608 -0.418; H 0.057 -3.093 -0.729; H -0.070 -3.398 3.233; H -0.370 -4.434 1.835; H -1.365 -3.006 2.103; H 1.755 -1.508 2.917; H 3.059 -0.389 0.848; H 2.071 -1.450 -1.416"}}, {"species": "MeCp", "name": "methylcyclopentadienyl radical", "formula": "C6H7", "smiles": "CC1=CC=C[CH]1", "spin": "doublet", "⟨S²⟩_in_ωB97M-V": 0.765}], "run_times": ["search over shapes, conformers and spins, with the learned potential OrbMol-v2, 3 runs (13 to 27 atoms): 31 to 256 s each on 4 vCPUs (AMD EPYC).", "PBE0-D3(BJ) relaxations and vibrations, in the DFT code (27 atoms): 624 s on 16 vCPUs (AMD EPYC).", "single points in four functionals, with PBE0's charges and bond orders, in the DFT code (27 atoms): 174 s on 16 vCPUs (AMD EPYC).", "PBE0-D3(BJ) relaxations and vibrations, in the DFT code (14 atoms): 646 s on 8 vCPUs (AMD EPYC).", "single points in four functionals, with PBE0's charges and bond orders, in the DFT code (14 atoms): 165 s on 8 vCPUs (AMD EPYC).", "PBE0-D3(BJ) relaxations and vibrations, in the DFT code (13 atoms): 57 s on 4 vCPUs (AMD EPYC).", "single points in four functionals, with PBE0's charges and bond orders, in the DFT code (13 atoms): 67 s on 4 vCPUs (AMD EPYC).", "PBE0 single points without and with spin–orbit coupling, in the DFT code (27 atoms): 36 s on 8 vCPUs (AMD EPYC).", "CCSD(T) in a triple-zeta basis, and MP2 in a quadruple-zeta one, in the DFT code (27 atoms): 48 s on one H200.", "PBE0 single points without and with spin–orbit coupling, in the DFT code, 2 runs (13 to 14 atoms): 19 to 101 s each on 4 vCPUs (AMD EPYC).", "CCSD(T) in a triple-zeta basis, and MP2 in a quadruple-zeta one, in the DFT code, 2 runs (13 to 14 atoms): 118 to 1,223 s each on 16 vCPUs (AMD EPYC).", "PBE0-D3(BJ) single points of the two unrelaxed fragments, in the DFT code (14 atoms): 23 s on 8 vCPUs (AMD EPYC)."]}